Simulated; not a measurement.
{"formula": "KCu2VSe4", "space_group": "Ama2", "property": "Bader charges", "method": {"name": "r²SCAN, with Bader's analysis of the density", "program": "our DFT code", "known_error": "In our tests on over 100 crystals, our DFT code's and VASP's mean charges of an element differed by 0.01 e in the median, and by about 0.3 e at most, in perchlorates, where our DFT code's match a calculation with all the electrons."}, "notes": ["Sites are numbered by element in the order of the structure's list, and are given only where an element's atoms differ by 0.05 e or more.", "A Bader charge is not an oxidation state: in a salt it's usually smaller, and in an alloy it also counts how the atoms share the space.", "Our own script averages the atoms' charges, and gives any maximum of the density on a bond between two like atoms of a non-metal or metalloid to those atoms.", "The remaining notes are on the crystal's structure and ground state.", "r²SCAN puts Cu's and Ag's filled d levels too high, so such a compound's gap is typically 0.6 to 1.1 eV too narrow, and can close."], "values": {"mean_charges_e": {"K": 0.87, "Cu": 0.38, "V": 1.38, "Se": -0.75}, "charges_of_unlike_sites_e": {"Se1": -0.85, "Se2": -0.69, "Se3": -0.74}, "mean_basin_volumes_Å3": {"K": 23.4, "Cu": 14.4, "V": 10.3, "Se": 33.9}}, "structure": {"cell": {"a": 7.625, "b": 18.706, "c": 5.566}, "sites": [["K", "4b", 0.25, 0.1846, 0], ["Cu", "4a", 0, 0, 0.2528], ["Cu", "4b", 0.25, 0.3921, 0.2358], ["V", "4b", 0.25, 0.3921, 0.7364], ["Se", "4b", 0.25, 0.2918, 0.5017], ["Se", "4b", 0.25, 0.4951, 0.4926], ["Se", "8c", -0.0007, 0.1092, 0.4746]], "relaxed_in": "r²SCAN", "starting_structure": "a measured one from the Crystallography Open Database"}, "ground_state": {"method": "r²SCAN", "program": "our DFT code", "energy_above_hull_meV_per_atom": 0, "magnetic_order": "none"}, "run_times": {"this_property": ["Our DFT code, r²SCAN single point with Bader charges (16 atoms, 120 k-points): 89 s on 4 vCPUs (AMD EPYC)."]}}